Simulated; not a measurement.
{"formula": "HfRuRhGe", "space_group": "I-4m2", "property": "Bader charges", "method": {"name": "r²SCAN, with Bader's analysis of the density", "program": "our DFT code", "known_error": "In our tests on over 100 crystals, our DFT code's and VASP's mean charges of an element differed by 0.01 e in the median, and by about 0.3 e at most, in perchlorates, where our DFT code's match a calculation with all the electrons."}, "notes": ["A Bader charge is not an oxidation state: in a salt it's usually smaller, and in an alloy it also counts how the atoms share the space.", "Our own script averages the atoms' charges, and gives any maximum of the density on a bond between two like atoms of a non-metal or metalloid to those atoms.", "Electrons between the atoms, as in an electride, count as an atom's unless the density has a maximum there.", "The values leave out spin–orbit coupling."], "structure": {"cell": {"a": 4.202, "c": 6.897}, "sites": [["Hf", "2a", 0, 0, 0], ["Ru", "2c", 0, 0.5, 0.25], ["Rh", "2d", 0, 0.5, 0.75], ["Ge", "2b", 0, 0, 0.5]], "relaxed_in": "r²SCAN", "starting_structure": "a calculated one from the Alexandria database"}, "values": {"mean_charges_e": {"Hf": 1.67, "Ru": -0.8, "Rh": -0.85, "Ge": -0.02}, "mean_basin_volumes_Å3": {"Hf": 11.9, "Ru": 17.3, "Rh": 17.1, "Ge": 14.5}}, "ground_state": {"method": "r²SCAN", "program": "our DFT code", "energy_above_hull_meV_per_atom": 91, "magnetic_order": "none"}, "run_times": {"this_property": ["Our DFT code, r²SCAN single point with Bader charges (4 atoms, 3,456 k-points): 34 s on 4 vCPUs (AMD EPYC)."]}}